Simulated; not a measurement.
{"formula": "Ba3CaIr2O9", "space_group": "C2/c", "property": "relaxed structure and formation energy", "method": {"name": "r²SCAN", "program": "dft", "known_error": "On oxides and halides in our tests, it missed measured formation enthalpies by 0.07 eV per atom and volumes by 1% on average. Its competing phases and elements may have used any of our builds. Put on one zero, their energies agreed within 0.13 meV per atom in nine of ten, but about one magnetic run in fifty ended in another state."}, "notes": ["A learned potential took the relaxation's first steps, and DFT finished it. No distortion of lower symmetry was looked for, except any that an order of spins or orbitals brings, so the crystal may be unstable against one.", "The values with spin–orbit coupling rest on a further run, with no atom moved and the spins started along c. All the others leave it out.", "The hull is built from a list of measured and predicted phases of these elements, in the same method. Most of those were relaxed by a learned potential and then loosely by DFT, which in a few left the potential's cell as it was.", "In our tests the cohesive energies of 22 transition metals missed by 0.4 eV per atom on average, and a compound carries its elements' errors in proportion.", "A label such as Ba1 counts that element's sites, in the structure's order.", "The crystal's structure is within 0.1 Å of space group P6_3/mmc.", "The formation energy is relative to bcc Ba, fcc Ca, fcc Ir and O₂ molecules.", "Without a U, r²SCAN can turn an insulating oxide or halide with moments into a metal.", "The magnetic orders were compared without spin–orbit coupling, which is strong on Ir, and can change which is lowest.", "r²SCAN can give a metal moments that are too large, or that the real one lacks, and can choose the wrong order."], "caution": "Some of these results are doubtful; see the notes after them.", "structure": {"cell": {"a": 5.895, "b": 10.217, "c": 14.572, "beta": 90.3}, "sites": [["Ba", "4e", 0, -0.0001, 0.25], ["Ba", "8f", 0.001, 0.3333, 0.5863], ["Ca", "4a", 0, 0, 0], ["Ir", "8f", 0.0022, 0.3332, 0.1638], ["O", "4e", 0, 0.4886, 0.25], ["O", "8f", 0.0041, 0.1795, 0.0882], ["O", "8f", 0.2268, 0.4103, 0.4131], ["O", "8f", 0.2334, 0.2554, 0.2515], ["O", "8f", 0.2354, 0.4104, 0.09]], "relaxed_in": "r²SCAN", "before_relaxation": {"source": "a calculated one from the Materials Project", "space_group": "C2/c", "cell": {"a": 5.931, "b": 10.269, "c": 14.595, "beta": 90.49}, "sites": [["Ba", "4e", 0, 0.0006, 0.25], ["Ba", "8f", 0.0015, 0.3332, 0.5876], ["Ca", "4a", 0, 0, 0], ["Ir", "8f", 0.0037, 0.3336, 0.1637], ["O", "4e", 0, 0.4903, 0.25], ["O", "8f", 0.0074, 0.1793, 0.0883], ["O", "8f", 0.224, 0.4106, 0.4142], ["O", "8f", 0.2349, 0.2552, 0.2526], ["O", "8f", 0.2387, 0.4108, 0.091]]}}, "values": {"formation_energy_eV_per_atom": -2.196, "energy_above_hull_meV_per_atom": 8, "cohesive_energy_eV_per_atom": 5.4, "band_gap_eV": 0.0, "states_at_fermi_level_per_eV_per_atom": 0.22, "unenhanced_sommerfeld_coefficient_mJ_per_K2_per_mol_of_atoms": 0.52, "density_g_per_cm3": 7.42, "volume_Å3_per_atom": 14.63, "magnetic_order": "antiferromagnetic", "kind_of_order_is_decided_in_this_method": true, "net_moment_μB_per_formula_unit": 0.0, "formation_energy_with_spin_orbit_eV_per_atom": -2.205, "band_gap_with_spin_orbit_eV": 0.0, "states_at_fermi_level_with_spin_orbit_per_eV_per_atom": 0.52, "dimensions_of_bonding": 3, "is_polar": false, "nearest_neighbours_Å": {"Ir–O": 1.92, "Ca–O": 2.24, "Ba–O": 2.93}, "neighbours": {"Ba1 and Ba2": "12 O at 2.93 to 3.02 Å", "Ca": "6 O at 2.24 Å [CaO₆ octahedron]", "Ir": "6 O (3 at 1.92, 1 at 2.02 and 2 at 2.03 Å) and 1 Ir at 2.51 Å [IrO₆ octahedron, angles 86 to 92°]", "O1 and O4": "2 Ir at 2.02 to 2.03 Å (77° apart) and 4 Ba at 2.95 to 3.02 Å", "O2, O3 and O5": "1 Ir at 1.92 Å, 1 Ca at 2.24 Å and 4 Ba at 2.93 to 3.02 Å"}, "shortest_distances_of_other_pairs_Å": {"Ba–Ir": 3.58, "Ba–Ca": 3.63}, "lowest_mixture_of_other_formulas": [{"formula": "Ba2CaIrO6", "space_group": "Fm-3m", "share_of_atoms": 0.667, "formation_energy_eV_per_atom": -2.393, "structure_is_from": "the Materials Project"}, {"formula": "BaIrO3", "space_group": "Pnma", "share_of_atoms": 0.333, "formation_energy_eV_per_atom": -1.826, "structure_is_from": "our own calculations"}], "energy_above_that_mixture_meV_per_atom": 8}, "notes_on_the_results": {"notes": ["The states at the Fermi level are averaged over about 0.1 eV. Its bands overlap so little that this average may be what gives it most of them, so they and the Sommerfeld coefficient are only rough.", "Through its 12 O, Ba1 shares faces with 6 Ba, 2 Ca and 6 Ir, and corners with 12 Ba. Through its 12 O, Ba2 shares faces with 7 Ba, 3 Ca and 4 Ir, and corners with 9 Ba and 3 Ir. Through its 6 O, Ca shares faces with 8 Ba, and corners with 6 Ir. Through its 6 O, Ir shares faces with 7 Ba and 1 Ir, and corners with 3 Ba and 3 Ca.", "Another structure of this formula, one from the Materials Project in space group P-3m1, lies 5 meV per atom below the crystal. That structure has a formation energy of −2.201 eV per atom and 14.0 Å³ per atom, and is listed with 15 atoms in its primitive cell. On its own mesh of k-points, that structure's gap is zero in r²SCAN (a full calculation may find another magnetic order, and a gap that differs by about 1 eV). The Materials Project or the COD lists a sample in that space group.", "The BaIrO₃ in the mixture lies 11 meV per atom below a measured form, which is in space group C2/m (COD 4124001).", "In its magnetic order, a distortion strains the crystal by up to 0.5% and shifts atoms by up to 0.06 Å, which is averaged out in the structure that is given.", "Any gap is under 0.05 eV, as the valence and conduction bands touch or nearly do.", "With spin–orbit coupling it has no gap, as the valence and conduction bands overlap by at least 0.05 eV. Without it there is none, as they touch. Spin–orbit coupling's change in the states at the Fermi level is so large that it may come from a sharp peak in the density of states, and is then unreliable.", "By the formula's charges, its Ir has four 5d electrons, and in an octahedron spin–orbit coupling usually leaves such an ion with no moment (J = 0). So the real crystal may well have no moments on Ir, and no order of them. In our tests K₂OsBr₆ and Ba₂YIrO₆ kept their moments even with the coupling, though both are really non-magnetic (Warzanowski et al., doi:10.1103/PhysRevB.108.125120, 2023; and Hammerath et al., arXiv:1707.06027, 2017)."]}, "run_times": {"relaxation_and_ground_state": ["The learned potential PET-MAD, first guess at the structure, which DFT may not use (30 atoms): 15 s on 4 vCPUs (AMD EPYC).", "r²SCAN single point, 13 runs: from 7 s (30 atoms, 75 k-points, light settings) to 64 s (60 atoms, 54 k-points, spin-polarised, light settings) on 16 vCPUs, summing to 7.4 min.", "r²SCAN relaxation, 8 runs: from 37 s (30 atoms, 96 k-points, 7 steps) to 7.1 min (60 atoms, 48 k-points, spin-polarised, 13 steps) on 16 vCPUs, summing to 23 min.", "r²SCAN single point with band energies, 2 runs (60 atoms, 120 k-points, spin-polarised): 3.3 min (bands at 37 k-points) and 7.8 min (bands at 170 k-points) on 16 vCPUs (AMD EPYC).", "r²SCAN single point with density of states (60 atoms, 24 k-points, 192-point k-mesh for the density of states, spin-polarised): 9.1 min on 16 vCPUs (Intel Xeon).", "r²SCAN+SOC single point with density of states (60 atoms, 24 k-points, 192-point k-mesh for the density of states): 2.0 h on 16 vCPUs (Intel Xeon).", "r²SCAN+SOC single point with band energies (60 atoms, 24 k-points, bands at 14 k-points): 31 min on 16 vCPUs (AMD EPYC).", "Together these used 54 vCPU-hours."]}}